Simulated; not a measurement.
{"formula": "CsK2Au3P2", "space_group": "R-3m", "property": "electric field gradients and quadrupole couplings", "method": {"name": "r²SCAN+rVV10", "program": "dft", "known_error": "These runs use's own PAW data, which differ from the ground state's."}, "notes": ["The gradients are for atoms at rest. Vzz is the tensor's principal value of largest size. A coupling is the size of eQVzz/h, for the isotope's tabulated quadrupole moment Q (Stone, IAEA, INDC(NDS)-0833, 2021).", "Spin–orbit coupling is left out, which can move the gradients at and beside Au. In our tests it moved some heavy elements' by next to nothing, and Bi's in Bi₂Se₃ by over half.", "The remaining notes are on the crystal's structure and ground state.", "The gap in r²SCAN+rVV10 is typically 20 to 30% too narrow, by our tests.", "With spin–orbit coupling a gap in r²SCAN+rVV10 is usually too narrow, so it needn't be nearer the real one than the gap without."], "values": {"sites": {"Cs": {"Vzz_1e21_V_per_m2": -7.64, "asymmetry": 0.0, "isotope": "133Cs", "quadrupole_coupling_size_MHz": 0.634, "highest_NQR_line_MHz": 0.136}, "K": {"Vzz_1e21_V_per_m2": 0.23, "asymmetry": 0.0, "isotope": "39K", "quadrupole_coupling_size_MHz": 0.332, "highest_NQR_line_MHz": 0.166}, "Au": {"Vzz_1e21_V_per_m2": -53.3, "asymmetry": 0.05, "Vzz_axis": "towards a neighbouring P", "isotope": "197Au", "quadrupole_coupling_size_MHz": 705, "highest_NQR_line_MHz": 353}, "P": {"Vzz_1e21_V_per_m2": -0.9, "asymmetry": 0.0}}}, "structure": {"cell": {"a": 6.13, "c": 20.006}, "sites": [["Cs", "3a", 0, 0, 0], ["K", "6c", 0, 0, 0.4127], ["Au", "9d", 0.5, 0, 0.5], ["P", "6c", 0, 0, 0.2481]], "relaxed_in": "r²SCAN+rVV10", "starting_structure": "a calculated one from the Open Quantum Materials Database"}, "ground_state": {"method": "r²SCAN+rVV10", "program": "dft", "energy_above_hull_meV_per_atom": 0, "magnetic_order": "none"}, "notes_on_the_results": {"notes": ["Among the atoms of Au, Vzz lies along 3 different directions.", "By Löwdin's projections in the DFT code, Au's d orbitals hold 9.70 electrons, and dxy + dx²−y² − (dxz + dyz)/2 − dz² is +0.18, with z along the axis of Vzz. These counts move charge from anions to cations, so they compare only between sites with like neighbours, and to about 0.03 electron. A positive imbalance makes Vzz more positive, but uneven p orbitals, which aren't counted, often outweigh it.", "The gradient at Au is less sure than the known error says. Those of linear gold(I) were 11 to 38% too small, and those of square-planar gold(III) up to 1.9 mm/s off, most of all where the measured one is near zero."]}, "run_times": {"this_property": ["r²SCAN+rVV10 single point with electric field gradients (8 atoms, 196 k-points): 29 s on 4 vCPUs (Intel Xeon).", "r²SCAN+rVV10 single point (8 atoms, 196 k-points): 21 s on 4 vCPUs (Intel Xeon).", "Together these used 3.3 vCPU-minutes."]}}